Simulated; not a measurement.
{"formula": "ZnAl2(SeO3)4", "space_group": "Pc", "property": "refractive index and optical absorption", "method": {"name": "r²SCAN by independent particles, moved to HSE06's gap, without excitons, local fields, phonons or spin–orbit coupling", "program": "dft", "known_error": "In our tests on 54 crystals with direct gaps over 1.2 eV, it missed the refractive index measured below the gap by 3% on average, while Abbe numbers were about a quarter too high, and absorption near the edge was often only half the measured."}, "notes": ["Coordinates of k are in the reciprocal axes of the conventional cell.", "The remaining notes are on the crystal's structure and ground state.", "The gap in r²SCAN is typically 20 to 30% too narrow, by our tests."], "structure": {"cell": {"a": 8.008, "b": 7.827, "c": 7.887, "beta": 91.44}, "sites": [["Zn", "2a", -0.0015, 0.1049, 0.0012], ["Al", "2a", 0.1622, 0.2548, 0.408], ["Al", "2a", 0.6544, 0.2438, 0.9009], ["Se", "2a", 0.3464, 0.0698, 0.1099], ["Se", "2a", 0.4785, 0.4388, 0.5766], ["Se", "2a", 0.7424, 0.1787, 0.3272], ["Se", "2a", 0.9748, 0.4143, 0.7072], ["O", "2a", 0.0649, 0.4659, 0.362], ["O", "2a", 0.1388, 0.2977, 0.6415], ["O", "2a", 0.1773, 0.1942, 0.1743], ["O", "2a", 0.2219, 0.0198, 0.4524], ["O", "2a", 0.385, 0.3228, 0.4154], ["O", "2a", 0.4447, 0.2188, -0.001], ["O", "2a", 0.5861, 0.2779, 0.6753], ["O", "2a", 0.64, 0.4718, 0.9674], ["O", "2a", 0.6455, 0.0059, 0.8563], ["O", "2a", 0.7872, 0.1732, 0.1135], ["O", "2a", 0.8857, 0.2595, 0.8345], ["O", "2a", 0.9397, 0.1331, 0.4091]], "relaxed_in": "r²SCAN", "starting_structure": "a guess, made by putting other elements into another crystal's structure, and relaxing or resizing it with learned potentials"}, "values": {"refractive_index_at_long_wavelengths": 1.83, "electronic_permittivity": 3.35, "refractive_index_at_589_nm": 1.86, "refractive_index_at_589_nm_by_polarisation": {"along b": 1.84, "at 24° from c": 1.85, "at 23° from a": 1.88}, "birefringence_at_long_wavelengths": 0.041, "birefringence_at_589_nm": 0.044, "abbe_number": 41, "onset_of_direct_absorption_at_1_per_μm_eV": 5.52, "onset_above_band_gap_eV": 0.08, "onset_of_direct_absorption_at_10_per_μm_eV": 5.98, "direct_absorption_at_589_nm_per_μm": 0, "efficiency_of_an_ideal_solar_cell_0.5_μm_thick_by_direct_absorption_percent": 0.0}, "ground_state": {"method": "r²SCAN", "program": "dft", "energy_above_hull_meV_per_atom": 2, "magnetic_order": "none"}, "notes_on_the_results": {"notes": ["Every transition is moved up by 1.07 eV, which makes the least direct gap 5.52 eV, as in HSE06. The band gap in HSE06 is 5.44 eV, and without phonons nothing is absorbed between the two.", "The transition across r²SCAN's least direct gap, at a point near k = (0.22, 0, 0.33), is weak: its Kane energy 2|p|²/m is 0.10 eV, as a mean over polarisations. The first transition at that point whose mean Kane energy is 1 eV or more lies 1.58 eV higher.", "The polarisations' onsets lie close together: their spread, from where one reaches 1 per μm to where all do, is 0.02 eV.", "Up to 13 eV, the mean ε₂, smoothed by 0.1 eV, has a peak of 4.2 at 7.8 eV.", "The onsets share the error of HSE06's gap. In our tests on crystals other than halides to which it gave 4 to 6 eV, HSE06 missed 14 measured band gaps by 0.4 eV on average, nearly always too narrow, and 28 edges of absorption by as much, either way."]}, "run_times": {"this_property": ["HSE06 single point with band energies (38 atoms, 12 k-points, bands at 9 k-points): 65 s on 16 vCPUs (AMD EPYC).", "r²SCAN single point with independent-particle optics (38 atoms, 36 k-points, 18-point k-mesh for the optics, 263 bands, k·p interpolation between the k-points): 56 s on 16 vCPUs (AMD EPYC).", "r²SCAN single point with independent-particle optics (38 atoms, 36 k-points, 1 k-point for the optics, 64 empty bands): 20 s on 16 vCPUs (AMD EPYC).", "Together these used 38 vCPU-minutes."]}}